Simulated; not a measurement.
{"formula": "Mg2RuGa3", "space_group": "Cmcm", "property": "optical response and colour of a metal", "method": {"name": "r²SCAN", "program": "dft", "known_error": "In our tests on 21 metals, its reflectance near 633 nm missed the measured one by 4 percentage points in the median, but by 19 to 28 in copper, TiN and AuAl₂, and in an earlier test by 38 in VN."}, "notes": ["The spectrum is that of independent particles, without local fields or spin–orbit coupling. The free electrons' damping isn't calculated, but taken as 0.1 eV. The transitions between bands are smeared by 0.1 eV, and their lifetimes, which would smooth peaks and dips, are left out.", "A reflectance is a flat surface's at normal incidence, and the colour is that of its mirror reflection in daylight. They and ε are means over polarisations. The film is free-standing and has that mean ε, and the sunlight is AM1.5G. The sphere is far smaller than the wavelength, and a value for a range is a mean over photon energy.", "The lowest plasmon is taken as the first energy at which ε₁ rises through zero with an ε₂ under 2, or under 5 if that zero is sharp. The strongest peak of energy loss can lie far higher. Over 8 eV ε₁ often grazes zero, so the plasmon can be many eV wide, and another zero could have counted. Its energy hasn't been tested against measurement."], "caution": "The crystal's structure or ground state is in some doubt; see the notes after the results.", "structure": {"cell": {"a": 5.262, "b": 8.817, "c": 8.445}, "sites": [["Mg", "8f", 0, 0.3261, 0.0668], ["Ru", "4c", 0, 0.8376, 0.25], ["Ga", "4a", 0, 0, 0], ["Ga", "8g", 0.24, 0.5907, 0.25]], "relaxed_in": "r²SCAN", "starting_structure": "a guess, made by putting other elements into another crystal's structure, and relaxing or resizing it with learned potentials"}, "values": {"unscreened_plasma_energy_of_free_electrons_eV": 4.12, "least_unscreened_plasma_energy_over_polarisations_eV": 3.54, "polarisation_of_plasmon_and_onset": "along c", "lowest_plasmon_eV": 15.09, "interband_onset_eV": null, "reflectance_percent": {"450 nm": 50, "550 nm": 48, "633 nm": 49, "650 nm": 50}, "permittivity_at_633_nm": {"ε1": 6.7, "ε2": 20}, "interband_ε2": {"0.5 eV": 50, "0.75 eV": 26, "1 eV": 20, "1.25 eV": 17, "1.5 eV": 17, "2 eV": 19, "3 eV": 19, "5 eV": 10}, "colour_CIELAB": {"L*": 75, "a*": 1, "b*": -1, "C*": 1}, "sunlight_absorbed_by_an_opaque_piece_percent": 47, "daylight_through_a_10_nm_film_percent": 23, "width_of_hyperbolic_range_eV": 0.0, "absorption_of_a_small_sphere_in_water_um2_per_um3": {"400 to 700 nm": 11, "700 to 1350 nm": 6.1}, "mean_interband_ε2_from_800_to_2500_nm": 24}, "ground_state": {"method": "r²SCAN", "program": "dft", "energy_above_hull_meV_per_atom": 0, "magnetic_order": "none"}, "notes_on_the_results": {"notes": ["The free electrons' plasma energy is 4.12 eV (4.1 along a, 3.5 along b and 4.6 along c). The plasmon is given for light polarised along c, where the crystal conducts best. That polarisation's ε₁ first rises through zero at 1.35 eV, but with an ε₂ of 11 that is too damped to count as a plasmon. The lowest zero that is sharp, or has little loss, is the plasmon at 15.09 eV.", "Up to 8 eV, the mean ε₂ of the transitions between bands has a local peak of 22 at 3.4 eV. For light polarised along c, the ε₂ of the transitions between bands is already over 1 at 0.3 eV, the lowest energy that is looked at, so no onset is given. A clear window, in which it stays under 1 just above the plasmon, is looked for only where the plasmon lies under 5 eV.", "At 633 nm, depending on the polarisation, it reflects 48% along a, 53% along b and 46% along c, a contrast of 7 points.", "Between 0.5 and 5 eV, a small sphere of it in water absorbs with its most prominent peak at 1.32 eV, where its cross-section for each volume is 7.7 μm² per μm³ and ε is −1.7 + 11i for the polarisation that absorbs most. By 5 eV that cross-section has risen further, to 50. The sphere's plasmon needs ε₁ near −3.5 and a small ε₂.", "From 0.92 eV to 1.35 eV, ε₁ is negative for one polarisation and positive for another, and that is the widest of several such stretches. But to count as hyperbolic it has to be larger in size than ε₂ in both, and no such range is 0.05 eV wide. Within that stretch it comes nearest at 1.23 eV, where ε is 2.1 + 26i along a, 7.5 + 17i along b and −6.0 + 13i along c.", "The remaining notes are on the crystal's structure and ground state.", "Learned potentials relaxed some other structures of this formula and put them higher, and DFT didn't calculate them, so one may still be lower."]}, "run_times": {"this_property": ["r²SCAN single point with independent-particle optics (12 atoms, 288 k-points, 72-point k-mesh for the optics, 145 bands, k·p interpolation between the k-points): 97 s on 4 vCPUs (AMD EPYC)."]}}